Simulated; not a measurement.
{"formula": "BaZnO2", "space_group": "P3_121", "property": "point defect", "of": {"defect": "Ce on Ba's site"}, "method": {"name": "r²SCAN supercell at one k-point, searched from several starting structures in PBEsol, corrected for its size, and set against HSE06's band edges", "program": "VASP 6.6.1, with our DFT code for the band edges and the permittivity, and pydefect 0.10.1 for the correction", "known_error": "Levels of a 4f shell weren't checked against measurement, but in r²SCAN Eu's lay 1.1 and 2.9 eV nearer the valence band, in two crystals, than an empirical model of spectra puts them; formation energies were 0.5 eV off for Schottky and Frenkel pairs, nearly all in halides, and a like calculation of neutral oxygen vacancies was 0.8 eV off."}, "notes": ["Charges from +2 to −4 were calculated, in a supercell of 72 atoms whose images lie 10.2 Å apart. There, at one mean-value k-point, away from Γ, VASP relaxed 29 defect structures with PBEsol, and then, with r²SCAN, the best at each charge that the defect held. A relaxation stops, often at its first step in the second functional, once it is predicted to gain under 4 meV more in the first or 8 meV in the second, and that gain is counted. One that runs out of steps may have up to 50 meV left. The size correction (after Kumagai and Oba) uses a static permittivity of 13.2 to 14.4 by axis.", "The remaining notes are on the crystal's structure and ground state.", "The gap in r²SCAN is typically 20 to 30% too narrow, by our tests."], "caution": "Some of these results are doubtful; see the notes after them.", "structure": {"cell": {"a": 5.88, "c": 6.729}, "sites": [["Ba", "3a", 0.3458, 0, "1/3"], ["Zn", "3b", 0.4162, 0, "5/6"], ["O", "6c", 0.1269, 0.7035, 0.9592]], "relaxed_in": "r²SCAN", "starting_structure": "a measured one from the Crystallography Open Database"}, "values": {"stable_charges": null, "transition_levels": null, "formation_energy_with_fermi_level_at_valence_band_top_eV": null, "formation_energy_with_fermi_level_in_mid_gap_eV": null}, "ground_state": {"method": "r²SCAN", "program": "our DFT code", "energy_above_hull_meV_per_atom": 0, "magnetic_order": "none"}, "notes_on_the_results": {"notes": ["The band edges are HSE06's, by our DFT code, 3.9 eV apart. Aligned by the mean electrostatic potential, HSE06's valence-band top lies 0.83 eV below r²SCAN's, and its conduction-band bottom 0.29 eV above r²SCAN's, whose gap is 2.82 eV with the supercell's settings. Unless it is said below, a deep level stays put while those edges move, so its depth changes by that edge's shift.", "The defect's levels aren't settled, since at a charge of +1, 0, −1, −2 and −3 a run didn't finish or didn't settle.", "The study goes on without counting those runs of the defect, so none of the numbers below is settled. That leaves no calculated state at a charge of −1 and −3, though one there may be stable. It may lie far lower, so any formation energy below may be far too high, and any charge beyond those that were calculated is a guess. As the Fermi level rises through the gap, the defect's charge goes from +2 to +1, then 0. (+2/+1) lies 2.00 eV above the valence-band top and 1.93 eV below the conduction-band bottom. (+1/0) isn't settled: at a charge of 0, a state that holds its electron may be missing. It isn't known whether the defect can turn negative.", "At a charge of +2, it has 6 O at 2.25 to 2.67 Å and 2 Zn at 3.09 to 3.13 Å, where Ba had 6 O at 2.66 to 2.96 Å and 2 Zn at 3.19 Å. At a charge of +1, with one unpaired electron and 97% of the atoms' spin on one Ce, it has 6 O at 2.38 to 2.97 Å and 2 Zn at 3.08 to 3.20 Å, where Ba had 6 O at 2.66 to 2.96 Å and 2 Zn at 3.19 Å.", "Formation energy, not settled: 0.21 eV with the Fermi level in mid-gap (−3.72 eV at the valence-band top and 2.19 eV or less at the conduction-band bottom), under the conditions of growth that favour the defect most, with chemical potentials, counted from the elements at 0 K, of −4.89 eV for Ce and −2.54 eV for Ba, in equilibrium with solid ZnO from the Materials Project, solid BaZn₁₃ from the Materials Project and solid BaCeO₃ from the Materials Project. Where the energy is below zero, the defect would form until it had moved the Fermi level.", "At a charge of +1 the defect can capture a hole from the valence-band top, which frees 2.00 eV. Its luminescence isn't settled, since its levels aren't, so these numbers are only for information. The atoms then move, by 2.7 amu^½ Å in mass-weighted distance, and give 0.95 eV to phonons, so the emission peaks at 1.06 eV. Of that relaxation, 0.30 eV is the correction for the cell's size, mostly for the ions' polarisation beyond it. The motion and its forces are only those within the cell. By the forces that set off that motion, the phonons' mean energy is 46 meV, and so the Huang–Rhys factor is 20. That makes the band 0.49 eV wide at half its height in the cold, and 0.58 eV at 300 K. The two states' parabolas cross 0.30 eV up, which is the classical barrier to capture without light. Any error in HSE06's gap passes into these energies.", "At a charge of +1, 0, −1, −2 and −3 at least one starting structure didn't settle, or rearranged the whole cell, and is left out. Where Ce has a partly filled d or f shell, its levels are less sure, since r²SCAN misplaces such a shell. Spin–orbit coupling is left out, though it is strong in the f shell of Ce.", "These further numbers aren't settled. By r²SCAN's own states, at +2, +1, 0, −2 and −4, (+1/0) lies 0.67 eV inside the conduction band.", "Places off the site weren't searched at a charge of +2, and so small an ion may lie lower at one. Only the nearest neighbours are listed, so longer bonds may be left out."]}, "run_times": {"this_property": ["Our DFT code, r²SCAN single point (12 atoms, 4×4×4 k-mesh): 11 s on 4 vCPUs (Intel Xeon Platinum 8488C).", "Our DFT code, HSE06 single point with band energies (12 atoms, 4×4×4 k-mesh, bands at 1 k-point): 26 s on 16 vCPUs (AMD EPYC).", "Our DFT code, r²SCAN single point with band energies (12 atoms, 5×5×5 k-mesh, bands at 4 k-points): 8 s on 4 vCPUs (AMD EPYC 9R45).", "Our DFT code, r²SCAN DFPT Γ-point phonons, permittivity and Born charges with their ground state (12 atoms, 100 k-points, 100-point k-mesh for the density and further k-points of its own for the field's response): 86 s on 4 vCPUs (AMD EPYC 9R45).", "pydefect, finite-size charge corrections, 22 runs: 2 to 4 s each on 4 vCPUs, summing to 56 s.", "Its runs, timed or not, include those on the perfect crystal, and any on an element, but not those behind its hull of competing phases."]}}